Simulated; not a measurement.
{"material": "amorphous Ta₀.₆Hf₀.₄O₂.₃ on GaAs", "family": "amorphous insulators on silicon, germanium and other cubic channels", "design": {"channel": "GaAs", "host": "Ta", "guest": "Hf", "share": 0.4, "nitrogen": 0}, "what": "one cell of amorphous Ta₀.₆Hf₀.₄O₂.₃", "formula": "Hf12Ta18O69", "method": "Quenched from the melt with the learned potential PET-MAD, which also gave the vibrations, and relaxed with its cell in r²SCAN (our DFT code). The gap with vibrations is from one snapshot, so its difference from the gap at rest is noisy. A gap is at Γ. It passes over one filled level for every 20 anions, and up to as many empty ones that are spread over fewer than ten atoms. The optical permittivity is from r²SCAN in VASP.", "check_against_measurements": {"summary": "This method failed its check, against internal photoemission from one group on 12 channels and photoemission from seven groups on silicon. Between channels, a change in the insulator's conduction edge over the channel's valence edge was 0.68 eV off (root mean square), where 0.5 was allowed and predicting no change gives 0.70. A change of insulator was 0.69 eV off for electrons, against 0.64, and 0.87 for holes, against 0.92. Without silica, both were about twice as far off as predicting no change. Against internal photoemission, the conduction edges of insulators other than silica lay 0.5 eV too low on silicon, on average, and 0.5 eV too high on germanium. Barriers for holes were 0.7 eV too high on average, and Al₂O₃'s and HfO₂'s on silicon 0.9 to 2.3 eV too high. Nine of the alloy channels weren't compared, SiGe among them. The channel's gap, which the barrier for electrons subtracts, is unchecked, as are the density, the permittivity and the bonds.", "properties": {}}, "caveats": ["By our own rule, a cell is partly crystallised if its cations' strongest Bragg peak is over half a perfect crystal's. Glassy ones have 0.15 to 0.4 of it, and some lie between.", "The hybrid's gaps of these glasses can miss those of real films by about 2 eV either way. Silica's is 9.9 eV against a measured 8.9 (Afanas'ev and Stesmans, 2000)."], "quench_ps": 13.8, "partly_crystallised": false, "density_g_cm3": 7.54, "optical_permittivity_zz": 4.022, "gap_ev": {"r2scan": 3.964, "hse06": 5.011, "dielectric_dependent_pbe0": 5.767, "dielectric_dependent_pbe0_with_vibrations": 5.575}, "cations": {"Hf": {"anions_around": 6.0, "median_bond_angstrom": 2.105}, "Ta": {"anions_around": 5.778, "median_bond_angstrom": 1.976}}, "largest_force_left_ev_angstrom": 0.039, "structure_from_learned_potential": {"lattice_angstrom": [[11.305, 0.0, 0.0], [0.0, 11.305, 0.0], [0.0, 0.0, 11.305]], "sites_fractional": [["O", 0.0083, 0.5497, 0.6259], ["O", 0.4676, 0.393, 0.1887], ["O", 0.9019, 0.9089, 0.5715], ["Hf", 0.3791, 0.507, 0.2868], ["Hf", 0.6664, 0.6369, 0.3532], ["O", 0.1342, 0.5686, 0.0248], ["Ta", 0.0373, 0.4173, 0.2615], ["Hf", 0.6284, 0.1147, 0.3398], ["O", 0.5253, 0.1632, 0.1938], ["O", 0.2764, 0.2185, 0.1612], ["Ta", 0.8923, 0.0083, 0.9634], ["O", 0.9914, 0.7539, 0.7476], ["O", 0.7198, 0.7684, 0.9543], ["Hf", 0.888, 0.5021, 0.5033], ["O", 0.5224, 0.3, 0.9412], ["O", 0.2232, 0.1975, 0.4207], ["O", 0.3308, 0.6546, 0.1864], ["O", 0.2569, 0.5795, 0.5796], ["O", 0.5627, 0.0648, 0.8173], ["O", 0.6613, 0.2833, 0.7384], ["Ta", 0.1014, 0.2465, 0.5395], ["Ta", 0.2055, 0.0911, 0.8037], ["O", 0.6147, 0.2478, 0.4467], ["O", 0.8645, 0.1373, 0.8655], ["O", 0.018, 0.2429, 0.2548], ["O", 0.832, 0.6664, 0.4712], ["O", 0.948, 0.9186, 0.3304], ["O", 0.7994, 0.749, 0.2535], ["Ta", 0.471, 0.0095, 0.1255], ["O", 0.5252, 0.5177, 0.6092], ["Ta", 0.5111, 0.218, 0.798], ["O", 0.0139, 0.3599, 0.4442], ["Hf", 0.6029, 0.8843, 0.8562], ["O", 0.5142, 0.7452, 0.8085], ["Hf", 0.6326, 0.3705, 0.5654], ["Ta", 0.1197, 0.1843, 0.1125], ["Ta", 0.355, 0.4333, 0.5991], ["O", 0.7992, 0.1245, 0.2953], ["O", 0.8633, 0.3655, 0.8791], ["Ta", 0.7627, 0.9725, 0.6228], ["O", 0.9937, 0.2543, 0.6735], ["O", 0.7357, 0.6798, 0.7183], ["Ta", 0.2738, 0.0542, 0.3532], ["Ta", 0.841, 0.7317, 0.8326], ["Hf", 0.0782, 0.941, 0.5808], ["Ta", 0.126, 0.6641, 0.6325], ["O", 0.0837, 0.3412, 0.0786], ["O", 0.7836, 0.914, 0.794], ["O", 0.7934, 0.1264, 0.6457], ["O", 0.9687, 0.0762, 0.0987], ["O", 0.6219, 0.758, 0.4727], ["O", 0.5, 0.5868, 0.3719], ["O", 0.8077, 0.3852, 0.6195], ["O", 0.7561, 0.9763, 0.0378], ["O", 0.1324, 0.0582, 0.2439], ["O", 0.6742, 0.998, 0.4751], ["Ta", 0.1869, 0.6926, 0.1222], ["Hf", 0.5564, 0.6904, 0.6498], ["O", 0.3396, 0.9661, 0.2103], ["O", 0.4402, 0.0386, 0.4098], ["Ta", 0.2359, 0.4984, 0.8875], ["O", 0.1848, 0.8302, 0.6762], ["O", 0.715, 0.4769, 0.4339], ["O", 0.1356, 0.1457, 0.9472], ["O", 0.2083, 0.9469, 0.4503], ["O", 0.2145, 0.3401, 0.6165], ["O", 0.3634, 0.4112, 0.438], ["O", 0.4218, 0.7827, 0.579], ["O", 0.2656, 0.9485, 0.8482], ["O", 0.9777, 0.5519, 0.3515], ["O", 0.1061, 0.4159, 0.8498], ["O", 0.0089, 0.1028, 0.4666], ["O", 0.6038, 0.8966, 0.6597], ["O", 0.9243, 0.4707, 0.149], ["O", 0.3167, 0.3995, 0.0011], ["O", 0.4114, 0.1144, 0.0115], ["O", 0.1939, 0.8074, 0.0037], ["Hf", 0.9727, 0.4584, 0.9789], ["Ta", 0.4163, 0.2836, 0.077], ["O", 0.17, 0.0998, 0.6341], ["O", 0.0776, 0.7335, 0.2313], ["O", 0.3403, 0.1872, 0.7936], ["O", 0.3495, 0.4784, 0.7727], ["Ta", 0.843, 0.2658, 0.7493], ["O", 0.6006, 0.948, 0.2344], ["Ta", 0.9576, 0.0771, 0.3064], ["Hf", 0.5159, 0.8965, 0.4961], ["O", 0.0686, 0.7591, 0.5017], ["Hf", 0.6824, 0.813, 0.1321], ["O", 0.1896, 0.4731, 0.2586], ["O", 0.9696, 0.8546, 0.9435], ["O", 0.8983, 0.6057, 0.9194], ["O", 0.0553, 0.982, 0.7775], ["Hf", 0.9474, 0.7403, 0.3566], ["O", 0.4669, 0.3014, 0.6428], ["O", 0.6005, 0.6778, 0.1889], ["O", 0.1832, 0.6577, 0.8127], ["Ta", 0.1244, 0.8315, 0.8464], ["O", 0.5278, 0.8892, 0.0219]]}, "structure_after_r2scan": {"lattice_angstrom": [[11.202, 0.091, -0.347], [0.091, 11.523, 0.237], [-0.347, 0.237, 11.111]], "sites_fractional": [["O", 0.0231, 0.5566, 0.6327], ["O", 0.4799, 0.3641, 0.2051], ["O", 0.9075, 0.9159, 0.5885], ["Hf", 0.3942, 0.4945, 0.2797], ["Hf", 0.6829, 0.6311, 0.348], ["O", 0.1244, 0.567, 0.0151], ["Ta", 0.0377, 0.4186, 0.2627], ["Hf", 0.6299, 0.1377, 0.3446], ["O", 0.5387, 0.1451, 0.1766], ["O", 0.2833, 0.2124, 0.1852], ["Ta", 0.8893, 0.0005, 0.9648], ["O", 0.9909, 0.7388, 0.7703], ["O", 0.7017, 0.7686, 0.946], ["Hf", 0.9033, 0.4971, 0.5089], ["O", 0.516, 0.286, 0.9411], ["O", 0.2249, 0.1983, 0.4368], ["O", 0.3465, 0.6442, 0.1802], ["O", 0.2639, 0.5947, 0.5919], ["O", 0.5572, 0.0667, 0.803], ["O", 0.6599, 0.287, 0.7374], ["Ta", 0.1022, 0.2404, 0.5508], ["Ta", 0.2073, 0.0867, 0.8197], ["O", 0.6217, 0.2648, 0.4471], ["O", 0.8385, 0.1307, 0.8714], ["O", 0.0136, 0.2441, 0.2543], ["O", 0.8474, 0.6607, 0.4682], ["O", 0.9704, 0.9234, 0.3522], ["O", 0.8042, 0.7605, 0.2493], ["Ta", 0.4618, 0.0008, 0.1223], ["O", 0.5195, 0.525, 0.6109], ["Ta", 0.5067, 0.2196, 0.7884], ["O", 0.0133, 0.3568, 0.4458], ["Hf", 0.5887, 0.886, 0.8357], ["O", 0.4938, 0.7584, 0.7805], ["Hf", 0.633, 0.3866, 0.5653], ["Ta", 0.1221, 0.1904, 0.1161], ["Ta", 0.3488, 0.4433, 0.6018], ["O", 0.7958, 0.1276, 0.2821], ["O", 0.8748, 0.3464, 0.8872], ["Ta", 0.7625, 0.977, 0.6223], ["O", 0.9913, 0.2499, 0.6789], ["O", 0.7252, 0.6961, 0.7116], ["Ta", 0.2841, 0.074, 0.3508], ["Ta", 0.8315, 0.7297, 0.8391], ["Hf", 0.078, 0.941, 0.5397], ["Ta", 0.1318, 0.6747, 0.647], ["O", 0.0914, 0.3495, 0.0902], ["O", 0.7759, 0.9188, 0.7965], ["O", 0.7868, 0.1302, 0.64], ["O", 0.9726, 0.0797, 0.0965], ["O", 0.6338, 0.7496, 0.4595], ["O", 0.5226, 0.56, 0.3687], ["O", 0.8092, 0.3966, 0.6331], ["O", 0.7657, 0.9615, 0.0555], ["O", 0.1338, 0.0645, 0.2482], ["O", 0.6863, 0.0028, 0.457], ["Ta", 0.1866, 0.6654, 0.1365], ["Hf", 0.5454, 0.7017, 0.6273], ["O", 0.3375, 0.9649, 0.2155], ["O", 0.4581, 0.0654, 0.3958], ["Ta", 0.2365, 0.4969, 0.8893], ["O", 0.1518, 0.8473, 0.6894], ["O", 0.7322, 0.4741, 0.433], ["O", 0.1496, 0.1691, 0.9533], ["O", 0.2325, 0.9607, 0.4512], ["O", 0.2114, 0.3445, 0.6173], ["O", 0.3436, 0.4285, 0.4355], ["O", 0.4249, 0.7936, 0.522], ["O", 0.2641, 0.9422, 0.862], ["O", 0.9826, 0.5509, 0.3494], ["O", 0.1038, 0.42, 0.8474], ["O", 0.0075, 0.1104, 0.46], ["O", 0.6022, 0.9002, 0.6331], ["O", 0.9188, 0.4663, 0.1473], ["O", 0.3195, 0.4, 0.0184], ["O", 0.3844, 0.1135, 0.0145], ["O", 0.1842, 0.7893, 0.017], ["Hf", 0.9728, 0.4569, 0.975], ["Ta", 0.4194, 0.273, 0.0799], ["O", 0.1483, 0.0849, 0.6506], ["O", 0.0887, 0.732, 0.2398], ["O", 0.3378, 0.1802, 0.7826], ["O", 0.3492, 0.458, 0.7819], ["Ta", 0.8407, 0.26, 0.7515], ["O", 0.5788, 0.9145, 0.246], ["Ta", 0.9553, 0.0813, 0.2956], ["Hf", 0.5328, 0.8948, 0.4404], ["O", 0.078, 0.7636, 0.4996], ["Hf", 0.6726, 0.8082, 0.1233], ["O", 0.1838, 0.4977, 0.2436], ["O", 0.9484, 0.8347, 0.9548], ["O", 0.8676, 0.5902, 0.919], ["O", 0.0456, 0.9952, 0.8533], ["Hf", 0.9558, 0.7398, 0.3519], ["O", 0.4636, 0.3086, 0.6322], ["O", 0.6138, 0.6611, 0.1776], ["O", 0.2054, 0.6559, 0.8165], ["Ta", 0.107, 0.8367, 0.8651], ["O", 0.5224, 0.8977, 0.009]]}, "run_times": ["r²SCAN and HSE06 on the channel's crystal in our DFT code (8 atoms): 46 s on 16 vCPUs (Intel Xeon).", "melt, quench and vibrations of the glass with PET-MAD, 6 runs (99 atoms): 2,014 to 2,420 s each on 4 vCPUs (AMD EPYC).", "r²SCAN relaxation of the glass in our DFT code, 6 runs (99 atoms): 110 to 450 s each on 16 vCPUs (AMD EPYC, Intel Xeon).", "levels of the glass in our DFT code, once with HSE06 and twice with dielectric-dependent PBE0, 6 runs (99 atoms): 310 to 580 s each on 16 vCPUs (AMD EPYC, Intel Xeon).", "melt and quench of the insulator on the channel with PET-MAD, 10 runs (222 atoms): 1,087 to 1,449 s each on 16 vCPUs (AMD EPYC).", "r²SCAN relaxation of the stack in our DFT code, 10 runs (222 atoms): 251 to 593 s each on 16 vCPUs (AMD EPYC, Intel Xeon)."]}